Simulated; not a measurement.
{"formula": "Ba3Si4P6", "space_group": "P2_1/m", "property": "orbital make-up of the electronic states", "method": {"name": "r²SCAN, with Löwdin's projections of the states", "program": "our DFT code", "known_error": "In our tests on 61 crystals, our DFT code and VASP agreed within 0.05 eV on a centre and 1 point on a share nine times in ten, but another choice of orbitals often changes a share by 10 to 60% of itself, and typically moves a centre by 0.1 eV, or by 0.3 for an early metal's d and 0.7 for a metal's p."}, "notes": ["Our DFT code projects the states on free atoms' orbitals, made orthogonal by Löwdin's method, and our own script averages over energy, so counts and shares are approximate.", "A shell's centre is the mean energy of the middle 80% of its filled states, over all its element's atoms, and its marks are the means around their 10% and 90% points. Its count includes its share of the bonds, so a formally empty shell has one too.", "Energies are from the valence-band top, and states are counted down to −17 eV. A shell may have gaps between its marks, so its centre is a mean and needn't be a level. Weight in a distant band can pull a mark far out, and the centre too.", "The shares of the highest filled and the lowest empty state are means over any states that are degenerate with them. Those within 0.3 eV can differ, since a flatter band nearby can outweigh that state.", "The rest of the states lies in shells that aren't named, such as most elements' outer s, or in no orbital, as between the atoms. Most metals' empty p shells aren't projected on, so their neighbours' counts and shares take in part of that weight.", "The empty d shell of Ba is projected on for the shares, and not for the counts.", "The d shell of Ba is wide enough to take in part of the neighbours' states, so its weight in the filled states can be too high.", "These states are calculated without spin–orbit coupling, which would split Ba 5p."], "structure": {"cell": {"a": 7.549, "b": 7.334, "c": 11.596, "beta": 99.35}, "sites": [["Ba", "2e", 0.0016, 0.25, 0.0065], ["Ba", "2e", 0.4123, 0.25, 0.6478], ["Ba", "2e", 0.9084, 0.25, 0.6373], ["Si", "2e", 0.3229, 0.25, 0.2974], ["Si", "2e", 0.8261, 0.25, 0.2973], ["Si", "4f", 0.4773, 0.5786, 0.9098], ["P", "2e", 0.1035, 0.25, 0.4129], ["P", "2e", 0.6032, 0.25, 0.4133], ["P", "4f", 0.2025, 0.5021, 0.8177], ["P", "4f", 0.2938, 0.0023, 0.1823]], "relaxed_in": "r²SCAN", "starting_structure": "a measured one from the Crystallography Open Database"}, "values": {"filled_shells": {"Ba 5p": {"electrons_per_atom": 6.0, "centre_eV": -13.42, "lower_mark_eV": -14.0, "upper_mark_eV": -12.4}, "Si 3p": {"electrons_per_atom": 2.5, "centre_eV": null, "lower_mark_eV": null, "upper_mark_eV": -1.7}, "P 3p": {"electrons_per_atom": 4.2, "centre_eV": -2.46, "lower_mark_eV": -6.3, "upper_mark_eV": -0.8}}, "shares_within_0.3_eV_of_the_valence_band_top_percent": {"P 3p": 88, "Ba 5d": 5, "Si 3p": 3, "the rest": 4}, "shares_within_0.3_eV_of_the_conduction_band_bottom_percent": {"Ba 5d": 44, "Si 3p": 20, "P 3p": 13, "the rest": 24}, "shares_of_the_highest_filled_state_percent": {"P 3p": 91, "Si 3p": 5, "the rest": 5}, "shares_of_the_lowest_empty_state_percent": {"Ba 5d": 52, "Si 3p": 17, "P 3p": 10, "the rest": 21}}, "ground_state": {"method": "r²SCAN", "program": "our DFT code", "energy_above_hull_meV_per_atom": 0, "magnetic_order": "none"}, "notes_on_the_results": {"notes": ["Part of Si 3p lies far down, among the s bands, which pull its lower mark down to −10.8 eV, and can pull its centre too, which comes out at −4.94 eV, so neither is given as a value.", "The highest energy at which Ba 5p holds most of the states is −12.74 eV, with no empty range between that and the next filled states.", "The remaining notes are on the crystal's structure and ground state.", "At its size, the gap in r²SCAN is typically 20 to 40% too narrow, by our tests, and can be under half the real one."]}, "run_times": {"this_property": ["Our DFT code, r²SCAN single point with density of states, 2 runs (26 atoms, 48 k-points, 320-point k-mesh for the density of states): 59 to 61 s each on 16 vCPUs (AMD EPYC).", "Of these, the runs added for the analysis of the shells used 16 vCPU-minutes.", "Of these, the runs added for the analysis of the band edges used 16 vCPU-minutes."]}}